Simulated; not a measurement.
{"formula": "Sc2TiCo5B2", "space_group": "P4/mbm", "property": "plasma frequency and Fermi velocity", "method": {"name": "r²SCAN", "program": "The DFT code and BoltzTraP2 26.3.1", "known_error": "In our tests on 28 metals, its plasma frequencies missed the measured ones by 13% in the median and were mostly too high, most of all in the magnets Fe and FeSn, at 1.7 and 2.6 times the measured."}, "notes": ["BoltzTraP2 interpolated the bands from 1080 irreducible k-points. The sums over the Fermi surface are at 300 K, without spin–orbit coupling. The plasma frequency is Drude's, unscreened. All electrons are taken to have one mean free path λ, which isn't calculated. Correlations that make electrons heavier are left out.", "These are the figures of the magnetic order that is given, and can change much with that order.", "The remaining notes are on the crystal's structure and ground state.", "r²SCAN puts the magnetic metals Cr, Fe and Co too low in energy beside many of their compounds, so one that has been made can seem unstable, most of all where that element is among its competing phases.", "r²SCAN can give a metal moments that are too large, or that the real one lacks, and can choose the wrong order."], "caution": "Some of these results are doubtful; see the notes after them.", "values": {"plasma_frequency_eV": 2.45, "rms_fermi_velocity_1e5_m_per_s": 3.36, "resistivity_times_mean_free_path_1e-16_ohm_m2": 30.7, "lowest_plasma_frequency_eV": 1.1, "highest_plasma_frequency_eV": 3.95, "resistivity_times_mean_free_path_along_best_axis_1e-16_ohm_m2": 12.6, "resistivity_times_mean_free_path_along_worst_axis_1e-16_ohm_m2": 110, "spin_polarisation_of_current_percent": 24}, "structure": {"cell": {"a": 8.77, "c": 2.964}, "sites": [["Sc", "4g", 0.1756, 0.6756, 0], ["Ti", "2a", 0, 0, 0], ["Co", "2c", 0, 0.5, 0.5], ["Co", "8j", 0.069, 0.2234, 0.5], ["B", "4g", 0.3804, 0.8804, 0]], "relaxed_in": "r²SCAN", "starting_structure": "a calculated one from the Alexandria database"}, "ground_state": {"method": "r²SCAN", "program": "dft", "energy_above_hull_meV_per_atom": 28, "magnetic_order": "ferrimagnetic", "kind_of_order_is_decided_in_this_method": false}, "notes_on_the_results": {"notes": ["The plasma frequency is 1.10 eV in the ab plane and 3.95 along c, with a root mean square of 2.45.", "The resistivity times λ is 110 × 10⁻¹⁶ Ω m² in the ab plane and 12.6 along c, with a harmonic mean of 30.7.", "The mean plasma frequency is 1.93 eV for the majority spin and 1.52 eV for the minority spin, which add in squares. In these sums the two spins have 0.11 and 0.13 states per eV and atom, with root-mean-square velocities of 3.89 and 2.83 × 10⁵ m/s. With one relaxation time, the current's spin polarisation is 24%, in favour of the majority spin.", "Its free electrons move almost only along one direction. Such a metal often opens a gap by a Peierls distortion, which needs a larger cell or less symmetry than the relaxation allows."]}, "run_times": {"this_property": ["r²SCAN single point with band energies, 11 runs (20 atoms, 384 k-points, spin-polarised): from 97 s (bands at 74 k-points) to 2.8 min (bands at 320 k-points) on 16 vCPUs (AMD EPYC), summing to 26 min.", "BoltzTraP2, band interpolation and Boltzmann transport, 4 runs (20 atoms): from 4 s (18 bands, 74 irreducible k-points) to 11 s (19 bands, 1,080 irreducible k-points) on 4 vCPUs (AMD EPYC), summing to 26 s.", "Together these used 6.9 vCPU-hours."]}}